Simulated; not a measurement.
{"material": "amorphous Mg₀.₉La₀.₁O₁.₀₅ on Ge", "family": "amorphous insulators on silicon, germanium and other cubic channels", "design": {"channel": "Ge", "host": "Mg", "guest": "La", "share": 0.1, "nitrogen": 0}, "what": "band alignment of amorphous Mg₀.₉La₀.₁O₁.₀₅ and Ge(001), as the mean of 10 stacks", "method": "A stack is periodic, with two abrupt interfaces on Ge(001), and has no native oxide, interlayer, hydrogen or fixed charge. The insulator has just enough extra anions to take the electrons of the faces' cut bonds. The insulator was melted and quenched between the faces by the learned potential PET-MAD, with every mass set to 25 u, under restraints that keep the channel whole, its back bonds free of anions, the anions apart and the film unpolarised. Then r²SCAN relaxed it for up to about eight steps at one k-point, with the channel's inner planes held, and lined up the two sides by the potentials at their atoms. The insulator's edges are medians over 6 cells of the glass alone, which PET-MAD quenched and r²SCAN relaxed. They are from PBE0 with 1/ε∞ of exact exchange, in one snapshot of PET-MAD's zero-point and 300 K vibrations. The channel's edges are HSE06's at r²SCAN's lattice, with the valence edge raised as spin–orbit coupling raises r²SCAN's. The code is our DFT code, but for the channel's lattice and spin–orbit shift and the glass's ε∞, which are VASP's. The optical permittivity is from r²SCAN in VASP.", "check_against_measurements": {"summary": "This method failed its check, against internal photoemission from one group on 12 channels and photoemission from seven groups on silicon. Between channels, a change in the insulator's conduction edge over the channel's valence edge was 0.68 eV off (root mean square), where 0.5 was allowed and predicting no change gives 0.70. A change of insulator was 0.69 eV off for electrons, against 0.64, and 0.87 for holes, against 0.92. Without silica, both were about twice as far off as predicting no change. Against internal photoemission, the conduction edges of insulators other than silica lay 0.5 eV too low on silicon, on average, and 0.5 eV too high on germanium. Barriers for holes were 0.7 eV too high on average, and Al₂O₃'s and HfO₂'s on silicon 0.9 to 2.3 eV too high. Nine of the alloy channels weren't compared, SiGe among them. The channel's gap, which the barrier for electrons subtracts, is unchecked, as are the density, the permittivity and the bonds.", "properties": {}}, "caveats": ["The potential feels no long-range field, and it sets where the ions near the interface end up, and so the interface's dipole. Melting eight pairs again in r²SCAN moved their mean barriers by up to 0.7 eV, and the standard errors leave that out.", "A stack has a gap if r²SCAN gives it over 0.3 eV at its one k-point. The others are averaged in, and the mean is unsound if they are the majority.", "By our own rule, a cell is partly crystallised if its cations' strongest Bragg peak is over half a perfect crystal's. Glassy ones have 0.15 to 0.4 of it, and some lie between.", "The hybrid's gaps of these glasses can miss those of real films by about 2 eV either way. Silica's is 9.9 eV against a measured 8.9 (Afanas'ev and Stesmans, 2000)."], "percent_of_stacks_with_a_gap": 90.0, "channel_gap_ev": 0.618, "values": {"electron_barrier_ev": 2.518, "hole_barrier_ev": 2.481, "insulator_gap_ev": 5.617, "density_g_cm3": 3.427, "optical_permittivity": 3.068}, "standard_errors_of_sampling": {"electron_barrier_ev": 0.132, "hole_barrier_ev": 0.135, "insulator_gap_ev": 0.079, "density_g_cm3": 0.029, "optical_permittivity": 0.01}, "standard_deviation_between_stacks_ev": 0.4, "with_the_glass_edges_from": {"r2scan": {"electron_barrier_ev": 1.892, "hole_barrier_ev": 0.961}, "hse06": {"electron_barrier_ev": 2.044, "hole_barrier_ev": 1.752}, "dielectric_dependent_pbe0_at_rest": {"electron_barrier_ev": 2.588, "hole_barrier_ev": 2.64}}, "partly_crystallised_but_counted_with_the_rest": {"stacks": "0 of 10", "cells_of_the_glass": "0 of 6"}, "definitions": "The barrier for holes is the channel's valence edge less the insulator's, and that for electrons is the insulator's conduction edge less the channel's. By our own rule, the glass's valence edge passes over one filled level for every 20 anions, which in oxides usually puts it 0.2 to 0.7 eV under the highest, and with nitrogen can put it further. Its conduction edge passes over up to as many empty levels that are spread over fewer than ten atoms.", "run_times": ["r²SCAN and HSE06 on the channel's crystal in our DFT code (8 atoms): 44 s on 16 vCPUs (Intel Xeon).", "melt, quench and vibrations of the glass with PET-MAD, 6 runs (125 atoms): 1,093 to 1,283 s each on 4 vCPUs (Intel Xeon).", "r²SCAN relaxation of the glass in our DFT code, 6 runs (125 atoms): 181 to 916 s each on 16 vCPUs (AMD EPYC, Intel Xeon).", "levels of the glass in our DFT code, once with HSE06 and twice with dielectric-dependent PBE0, 6 runs (125 atoms): 374 to 967 s each on 16 vCPUs (AMD EPYC, Intel Xeon).", "melt and quench of the insulator on the channel with PET-MAD, 10 runs (258 atoms): 1,084 to 1,801 s each on 16 vCPUs (AMD EPYC).", "r²SCAN relaxation of the stack in our DFT code, 10 runs (258 atoms): 306 to 829 s each on 16 vCPUs (Intel Xeon)."]}